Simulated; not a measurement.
{"formula": "Nd2Zr2O7", "space_group": "Fd-3m", "property": "a calculation that gave no result", "of": "relaxed structure and ground state", "method": {"name": "AM05", "program": "VASP 6.6.1", "in_general": "The crystal is relaxed with density functional theory in VASP, a plane-wave PAW code, using AM05, a GGA functional, with spin. DFT starts from a learned potential's guess (PET-MAD or PET-OMat) where that lies near the starting structure, and from the starting structure too where the guess goes far. A few collinear magnetic orders are tried wherever a moment survives, and the relaxation keeps the starting symmetry unless such an order lowers it. All this is at 0 K, for perfectly ordered crystals, without zero-point energy, spin–orbit coupling, a Hubbard U or long-range dispersion forces. VASP gives the energies, forces and stresses, and our own optimiser moves the atoms and the cell, with the stress corrected for the finite cutoff."}, "notes": ["Its times may leave out other runs that it had begun."], "structure": {"relaxed_in": null, "starting_structure": "a measured one from the Crystallography Open Database", "before_relaxation": {"space_group": "Fd-3m", "origin_choice": 2, "cell": {"a": 10.684}, "sites": [["Nd", "16c", 0, 0, 0], ["Zr", "16d", 0.5, 0.5, 0.5], ["O", "8a", 0.125, 0.125, 0.125], ["O", "48f", 0.4154, 0.125, 0.125]]}}, "notes_on_the_results": {"notes": ["The electrons did not reach self-consistency."]}, "run_times": {"this_calculation": ["The learned potential PET-OMat, first guess at the structure, which DFT may not use (22 atoms): 9 s on 4 vCPUs (AMD EPYC).", "VASP, AM05 single point, with its SCF unconverged, 2 runs (22 atoms, 16 k-points, spin-polarised, light settings): 6.9 min each on 32 vCPUs.", "VASP, check of an input that wasn't run, unfinished: 1 s on 32 vCPUs (Intel Xeon).", "Together these used 7.4 vCPU-hours."]}}